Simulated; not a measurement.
{"formula": "K2S2O6", "space_group": "P321", "property": "band gap", "method": {"name": "HSE06, without phonons or spin–orbit coupling, but for the values that name the coupling", "program": "dft"}, "values": {"band_gap_eV": 7.01, "gap_type": "direct", "valence_top_at": "A", "conduction_bottom_at": "A", "least_direct_gap_eV": 7.01, "band_gap_with_spin_orbit_eV": 7.01}, "structure": {"cell": {"a": 9.767, "c": 6.305}, "sites": [["K", "3e", 0.2902, 0, 0], ["K", "3f", 0.616, 0, 0.5], ["S", "2c", 0, 0, 0.3261], ["S", "2d", "1/3", "2/3", 0.2378], ["S", "2d", "1/3", "2/3", 0.8942], ["O", "6g", 0.0257, 0.8702, 0.7345], ["O", "6g", 0.1672, 0.6005, 0.8382], ["O", "6g", 0.2073, 0.5088, 0.2984]], "relaxed_in": "r²SCAN", "starting_structure": "a measured one from the Crystallography Open Database"}, "ground_state": {"method": "r²SCAN", "program": "dft", "energy_above_hull_meV_per_atom": 27, "band_gap_eV": 6.0, "magnetic_order": "none"}, "notes_on_the_results": {"notes": ["Spin–orbit coupling doesn't change the gap in r²SCAN on this structure, and so is taken not to change HSE06's."], "on_the_method": {"known_error": "In our tests on 19 crystals other than halides to which it gave over 6 eV, HSE06 missed the measured gap, mostly an edge of absorption, by 0.65 eV on average, and was usually too narrow."}}, "run_times": {"this_property": ["HSE06 single point with band energies (30 atoms, 9 k-points, bands at 4 k-points): 57 s on 16 vCPUs (AMD EPYC).", "r²SCAN+SOC single point with band energies (30 atoms, 36 k-points, with a search for the band edges over many further k-points): 83 s on 16 vCPUs (AMD EPYC).", "Together these used 37 vCPU-minutes.", "Of these, the runs added for a study of the band edges with spin–orbit coupling (methods run: r²SCAN+SOC) used 22 vCPU-minutes.", "A calculation may also rest on runs that weren't added for it."]}}